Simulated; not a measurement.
{"formula": "ScNi2B2", "space_group": "I4/mmm", "property": "optical response and colour of a metal", "method": {"name": "r²SCAN", "program": "dft", "known_error": "In our tests on 21 metals, its reflectance near 633 nm missed the measured one by 4 percentage points in the median, but by 19 to 28 in copper, TiN and AuAl₂, and in an earlier test by 38 in VN."}, "notes": ["The spectrum is that of independent particles, without local fields or spin–orbit coupling. The free electrons' damping isn't calculated, but taken as 0.1 eV. The transitions between bands are smeared by 0.1 eV, and their lifetimes, which would smooth peaks and dips, are left out.", "A reflectance is a flat surface's at normal incidence, and the colour is that of its mirror reflection in daylight. They and ε are means over polarisations. The film is free-standing and has that mean ε, and the sunlight is AM1.5G. The sphere is far smaller than the wavelength, and a value for a range is a mean over photon energy.", "These are the figures of the magnetic order that is given, and can change much with that order. The plasma energy and colour can be far off if the moments are false.", "The lowest plasmon is taken as the first energy at which ε₁ rises through zero with an ε₂ under 2, or under 5 if that zero is sharp. The strongest peak of energy loss can lie far higher. Over 8 eV ε₁ often grazes zero, so the plasmon can be many eV wide, and another zero could have counted. Its energy hasn't been tested against measurement."], "caution": "The crystal's structure or ground state is in some doubt; see the notes after the results.", "structure": {"cell": {"a": 3.43, "c": 8.587}, "sites": [["Sc", "2a", 0, 0, 0], ["Ni", "4d", 0, 0.5, 0.25], ["B", "4e", 0, 0, 0.3945]], "relaxed_in": "r²SCAN", "starting_structure": "a calculated one from the Alexandria database"}, "values": {"unscreened_plasma_energy_of_free_electrons_eV": 4.42, "least_unscreened_plasma_energy_over_polarisations_eV": 3.93, "polarisation_of_plasmon_and_onset": "along c", "lowest_plasmon_eV": 8.38, "interband_onset_eV": null, "reflectance_percent": {"450 nm": 51, "550 nm": 58, "633 nm": 65, "650 nm": 67}, "permittivity_at_633_nm": {"ε1": -8.8, "ε2": 15}, "interband_ε2": {"0.5 eV": 87, "0.75 eV": 67, "1 eV": 46, "1.25 eV": 37, "1.5 eV": 24, "2 eV": 14, "3 eV": 9.7, "5 eV": 6.9}, "plasmonic_quality_−ε1/ε2_at_633_nm": 0.59, "colour_CIELAB": {"L*": 81, "a*": 2, "b*": 7, "C*": 7}, "sunlight_absorbed_by_an_opaque_piece_percent": 35, "daylight_through_a_10_nm_film_percent": 29, "width_of_hyperbolic_range_eV": 0.0, "absorption_of_a_small_sphere_in_water_um2_per_um3": {"400 to 700 nm": 21, "700 to 1350 nm": 3.7}, "mean_interband_ε2_from_800_to_2500_nm": 50}, "ground_state": {"method": "r²SCAN", "program": "dft", "energy_above_hull_meV_per_atom": 17, "magnetic_order": "ferromagnetic", "kind_of_order_is_decided_in_this_method": false}, "notes_on_the_results": {"notes": ["The free electrons' plasma energy is 4.42 eV (3.9 across c and 5.3 along c). The plasmon is given for light polarised along c, where the crystal conducts best. That polarisation's ε₁ first rises through zero at 2.80 eV, but with an ε₂ of 9.0 that is too damped to count as a plasmon. The lowest zero that is sharp, or has little loss, is the plasmon at 8.38 eV.", "For light polarised along c, the ε₂ of the transitions between bands is already over 1 at 0.3 eV, the lowest energy that is looked at, so no onset is given. A clear window, in which it stays under 1 just above the plasmon, is looked for only where the plasmon lies under 5 eV.", "At 633 nm, by axis, ε is −7.2 + 18i across c and −12 + 9.0i along c. Depending on the polarisation, it reflects 61% across c and 73% along c, a contrast of 12 points.", "The absorption of a small sphere of it in water has no strong, clear peak between 0.5 and 5 eV, but rises to 56 μm² per μm³ by 5 eV. The sphere's plasmon needs ε₁ near −3.5 and a small ε₂.", "From 7.06 eV to 7.87 eV, ε₁ is negative for one polarisation and positive for another, and that is the widest of several such stretches. But to count as hyperbolic it has to be larger in size than ε₂ in both, and no such range is 0.05 eV wide. Within that stretch it comes nearest at 7.24 eV, where ε is 0.37 + 4.8i across c and −1.8 + 4.2i along c.", "The remaining notes are on the crystal's structure and ground state.", "The magnetic order is undecided, since the lowest states are too close to rank with confidence. DFT often gives a metal weak moments that the real one lacks, so this one's may not be real."]}, "run_times": {"this_property": ["r²SCAN single point with independent-particle optics (5 atoms, 1,600 k-points, 800-point k-mesh for the optics, 61 bands, k·p interpolation between the k-points, spin-polarised): 73 s on 4 vCPUs (AMD EPYC)."]}}